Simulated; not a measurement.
{"formula": "Ba2YAg5Se6", "space_group": "C2/m", "property": "relaxed structure and formation energy", "method": {"name": "r²SCAN+rVV10", "program": "dft", "known_error": "On compounds with a large volume per atom in our tests, it missed measured formation enthalpies by 0.06 eV per atom and volumes by 1.7% on average. Its competing phases and elements may have used any of our builds. Put on one zero, their energies agreed within 0.13 meV per atom in nine of ten, but about one magnetic run in fifty ended in another state."}, "notes": ["A learned potential took the relaxation's first steps, and DFT finished it. No distortion of lower symmetry was looked for, except any that an order of spins or orbitals brings, so the crystal may be unstable against one.", "The hull is built from a list of measured and predicted phases of these elements, in the same method. Most of those were relaxed by a learned potential and then loosely by DFT, which in a few left the potential's cell as it was.", "In our tests the cohesive energies of 22 transition metals missed by 0.4 eV per atom on average, and a compound carries its elements' errors in proportion.", "A label such as Ag1 counts that element's sites, in the structure's order.", "Our list of phases has no other structure of this formula, so none was compared.", "r²SCAN+rVV10 puts Cu's and Ag's filled d levels too high, so such a compound's gap is typically 0.6 to 1.1 eV too narrow, and can close."], "structure": {"cell": {"a": 14.262, "b": 4.336, "c": 11.468, "beta": 93.48}, "sites": [["Ag", "2a", 0, 0, 0], ["Ag", "4i", 0.0243, 0, 0.2505], ["Ag", "4i", 0.3665, 0, 0.0388], ["Ba", "4i", 0.2523, 0, 0.7079], ["Y", "2d", 0, 0.5, 0.5], ["Se", "4i", 0.1296, 0, 0.4537], ["Se", "4i", 0.1632, 0, 0.0966], ["Se", "4i", 0.4166, 0, 0.2646]], "relaxed_in": "r²SCAN+rVV10", "before_relaxation": {"source": "a guess, made by putting other elements into another crystal's structure, and relaxing or resizing it with learned potentials", "space_group": "C2/m", "cell": {"a": 14.469, "b": 4.342, "c": 11.578, "beta": 94.31}, "sites": [["Ag", "2a", 0, 0, 0], ["Ag", "4i", 0.0229, 0, 0.2477], ["Ag", "4i", 0.3606, 0, 0.0402], ["Ba", "4i", 0.2522, 0, 0.7047], ["Y", "2d", 0, 0.5, 0.5], ["Se", "4i", 0.1276, 0, 0.4527], ["Se", "4i", 0.1622, 0, 0.0978], ["Se", "4i", 0.4155, 0, 0.2653]]}}, "values": {"formation_energy_eV_per_atom": -1.18, "energy_above_hull_meV_per_atom": 0, "cohesive_energy_eV_per_atom": 4.1, "band_gap_eV": 1.39, "gap_is_direct": false, "least_direct_gap_eV": 1.56, "density_g_per_cm3": 6.46, "volume_Å3_per_atom": 25.28, "magnetic_order": "none", "dimensions_of_bonding": 3, "is_polar": false, "nearest_neighbours_Å": {"Ag–Se": 2.52, "Y–Se": 2.88, "Ba–Se": 3.27}, "neighbours": {"Ag1": "2 Se at 2.52 Å (180° apart) and 6 Ag (2 at 2.87 and 4 at 2.94 Å)", "Ag2": "4 Se (2 at 2.67, 1 at 2.69 and 1 at 2.73 Å) and 1 Ag at 2.87 Å [AgSe₄, with angles of 100, 104, 109 and 119°]", "Ag3": "4 Se (1 at 2.64, 2 at 2.69 and 1 at 3.01 Å) and 2 Ag at 2.94 Å [AgSe₄, with angles of 89, 90, 108 and 126°]", "Ba": "7 Se at 3.27 to 3.37 Å", "Y": "6 Se (2 at 2.88 and 4 at 2.92 Å) [YSe₆ octahedron, angles 84 to 96°]", "Se1": "1 Ag at 2.69 Å, 2 Y at 2.92 Å and 3 Ba (1 at 3.31 and 2 at 3.37 Å)", "Se2": "5 Ag at 2.52 to 3.01 Å and 2 Ba at 3.29 Å", "Se3": "3 Ag (1 at 2.64 and 2 at 2.67 Å), 1 Y at 2.88 Å and 2 Ba at 3.27 Å"}, "shortest_distances_of_other_pairs_Å": {"Ag–Y": 3.62, "Ag–Ba": 3.86}, "lowest_mixture_of_other_formulas": [{"formula": "BaYAgSe3", "space_group": "Cmcm", "share_of_atoms": 0.429, "formation_energy_eV_per_atom": -1.816, "structure_is_from": "the Materials Project"}, {"formula": "BaAg8Se5", "space_group": "P2_1/m", "share_of_atoms": 0.333, "formation_energy_eV_per_atom": -0.454, "structure_is_by_analogy": true}, {"formula": "BaAg2Se2", "space_group": "Pnma", "share_of_atoms": 0.238, "formation_energy_eV_per_atom": -1.047, "structure_is_by_analogy": true}], "energy_above_that_mixture_meV_per_atom": -1}, "notes_on_the_results": {"notes": ["Through its 2 Se, Ag1 shares corners with 8 Ag (Ag–Se–Ag 66 to 141°) and 4 Ba. Through its 4 Se, Ag2 shares edges with 3 Ba and 2 Y, and corners with 8 Ag (Ag–Se–Ag 66 to 153°) and 3 Ba. Through its 4 Se, Ag3 shares edges with 2 Ag and 3 Ba, and corners with 10 Ag (Ag–Se–Ag 69 to 153°), 2 Ba and 1 Y. Through its 7 Se, Ba shares faces with 2 Ba, edges with 6 Ag, 2 Ba and 3 Y, and corners with 7 Ag and 2 Y. Through its 6 Se, Y shares edges with 4 Ag, 6 Ba and 2 Y, and corners with 2 Ag and 4 Ba.", "The formation energy is relative to fcc Ag, bcc Ba, hcp Y (ferromagnetic in r²SCAN+rVV10, unlike the real metal; the moments lower that metal by about 40 meV per Y atom) and trigonal Se.", "The relaxed crystal is itself among the listed phases, one built by analogy with a form of Ba₂YAg₅S₆.", "No moments survive from a start with parallel spins.", "The band gap is indirect, from Γ to the zone-boundary point k = (1, 0, −0.5). The least direct gap lies at Γ. Here k is in the reciprocal axes of the conventional cell."]}, "run_times": {"relaxation_and_ground_state": ["The learned potential PET-MAD, first guess at the structure, which DFT may not use (14 atoms): 14 s on 4 vCPUs (AMD EPYC).", "r²SCAN+rVV10 single point (14 atoms, 24 k-points, spin-polarised): 34 s on 4 vCPUs (AMD EPYC).", "r²SCAN+rVV10 single point (14 atoms, 108 k-points): 11 s on 16 vCPUs (AMD EPYC).", "r²SCAN+rVV10 relaxation (14 atoms, 24 k-points, 6 steps): 14 s on 16 vCPUs (AMD EPYC).", "r²SCAN+rVV10 single point with band energies (14 atoms, 24 k-points, bands at 63 k-points): 15 s on 16 vCPUs (AMD EPYC).", "r²SCAN+rVV10 single point with band energies (14 atoms, 24 k-points, bands at 10 k-points): 21 s on 4 vCPUs (AMD EPYC).", "Together these used 15 vCPU-minutes."]}}